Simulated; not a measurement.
{"formula": "YbRhAl", "space_group": "Pnma", "property": "relaxed structure and formation energy", "method": {"name": "r²SCAN", "program": "our DFT code", "known_error": "On alloys and other crystals with few anions or none in our tests, it missed measured formation enthalpies by 0.05 eV per atom and volumes by 1.5% on average."}, "notes": ["The values with spin–orbit coupling rest on a further run, with no atom moved. All the others leave it out. In our tests on six compounds, our DFT code and VASP differed by 0.01 eV per atom on average in the coupling's effect on the formation energy.", "The hull is built from a list of measured and predicted phases of these elements, in the same method. Most of those were relaxed by a learned potential and then loosely by DFT, which in a few left the potential's cell as it was.", "In our tests the cohesive energies of 22 transition metals missed by 0.4 eV per atom on average, and a compound carries its elements' errors in proportion.", "The states at the Fermi level are averaged over about 0.1 eV.", "The formation energy is relative to fcc Yb, fcc Rh and fcc Al.", "r²SCAN binds trivalent Yb too weakly, by about 0.6 eV for each Yb atom beyond its usual error, and divalent YbCl₂ by 0.4, in our tests against measurement. It also puts Yb's filled 4f levels too high, which narrows the gap of a compound of divalent Yb or closes it."], "caution": "Some of these results are doubtful; see the notes after them.", "structure": {"cell": {"a": 6.941, "b": 4.089, "c": 7.892}, "sites": [["Yb", "4c", 0.0292, 0.25, 0.1765], ["Rh", "4c", 0.2771, 0.25, 0.8759], ["Al", "4c", 0.1384, 0.25, 0.5591]], "relaxed_in": "r²SCAN", "before_relaxation": {"source": "a measured one from the Crystallography Open Database", "space_group": "Pnma", "cell": {"a": 6.761, "b": 4.126, "c": 7.893}, "sites": [["Yb", "4c", 0.0343, 0.25, 0.1783], ["Rh", "4c", 0.2647, 0.25, 0.8758], ["Al", "4c", 0.1368, 0.25, 0.5592]]}}, "values": {"formation_energy_eV_per_atom": -0.865, "energy_above_hull_meV_per_atom": 0, "cohesive_energy_eV_per_atom": 4.55, "band_gap_eV": 0.0, "states_at_fermi_level_per_eV_per_atom": 0.87, "unenhanced_sommerfeld_coefficient_mJ_per_K2_per_mol_of_atoms": 2.06, "density_g_per_cm3": 8.98, "volume_Å3_per_atom": 18.67, "magnetic_order": "none", "formation_energy_with_spin_orbit_eV_per_atom": -0.891, "band_gap_with_spin_orbit_eV": 0.0, "states_at_fermi_level_with_spin_orbit_per_eV_per_atom": 1.61, "dimensions_of_bonding": 3, "is_polar": false, "nearest_neighbours_Å": {"Rh–Al": 2.56, "Yb–Rh": 2.91}, "neighbours": {"Yb": "5 Rh (2 at 2.91, 1 at 2.93 and 2 at 2.98 Å), 6 Al at 3.11 to 3.29 Å and 2 Yb at 3.48 Å", "Rh": "4 Al (1 at 2.56, 2 at 2.57 and 1 at 2.68 Å) and 5 Yb (2 at 2.91, 1 at 2.93 and 2 at 2.98 Å)", "Al": "4 Rh (1 at 2.56, 2 at 2.57 and 1 at 2.68 Å), 2 Al at 2.96 Å and 6 Yb at 3.11 to 3.29 Å [distorted cuboctahedron]"}, "shortest_distances_of_other_pairs_Å": {"Rh–Rh": 4.0}, "lowest_mixture_of_other_formulas": [{"formula": "Yb2Rh2Al", "space_group": "Immm", "share_of_atoms": 0.556, "formation_energy_eV_per_atom": -0.844, "structure_is_by_analogy": true}, {"formula": "Yb2RhAl3", "space_group": "P6_3/mmc", "share_of_atoms": 0.333, "formation_energy_eV_per_atom": -0.735, "structure_is_by_analogy": true}, {"formula": "RhAl", "space_group": "Pm-3m", "share_of_atoms": 0.111, "formation_energy_eV_per_atom": -1.167, "structure_is_from": "the Materials Project"}], "energy_above_that_mixture_meV_per_atom": -22}, "measured": ["Measured at an unlisted temperature: a = 6.761 Å, b = 4.126 Å and c = 7.893 Å (Zeitschrift für Kristallographie - New Crystal Structures 214, 459, 1999; COD 8101624). The relaxed volume is 1.7% larger. In the measured cell, the relaxed fractional coordinates put every atom within 0.09 Å of its measured place.", "Measured: volume 18.35 Å³/atom (293 K, diffraction)."], "notes_on_the_results": {"notes": ["DFT reaches this structure both by itself and after a learned potential has taken the relaxation's first steps. No distortion of lower symmetry was looked for, except any that an order of spins or orbitals brings, so the crystal may be unstable against one.", "Learned potentials relaxed some other structures of this formula and put them higher, and DFT didn't calculate them, so one may still be lower.", "The relaxed crystal is itself among the listed phases, and the Materials Project or the COD lists a sample in its space group.", "No lower state came from starting with parallel or opposed spins.", "Spin–orbit coupling's change in the states at the Fermi level is so large that it may come from a sharp peak in the density of states, and is then unreliable."]}, "run_times": {"relaxation_and_ground_state": ["The learned potential PET-MAD, first guess at the structure, which DFT may not use (12 atoms): 10 s on 4 vCPUs (Intel Xeon).", "Our DFT code, r²SCAN single point, 7 runs (12 atoms): from 22 s (144 k-points, light settings) to 7.8 min (144 k-points, spin-polarised, light settings) on 4 vCPUs (AMD EPYC), summing to 18 min.", "Our DFT code, r²SCAN single point, 5 runs: from 18 s (12 atoms, 400 k-points) to 3.5 min (12 atoms, 144 k-points, spin-polarised, light settings) on 16 vCPUs (AMD EPYC), summing to 9.4 min.", "Our DFT code, r²SCAN relaxation (12 atoms, 168 k-points, 7 steps): 74 s on 16 vCPUs (AMD EPYC).", "Our DFT code, r²SCAN relaxation (12 atoms, 72 k-points, 5 steps): 92 s on 4 vCPUs (AMD EPYC).", "Our DFT code, r²SCAN single point with band energies (12 atoms, 224 k-points, bands at 184 k-points): 29 s on 16 vCPUs (AMD EPYC).", "Our DFT code, r²SCAN single point with density of states (12 atoms, 108 k-points, 864-point k-mesh for the density of states): 18 s on 16 vCPUs (AMD EPYC).", "Our DFT code, r²SCAN+SOC single point with density of states (12 atoms, 108 k-points, 864-point k-mesh for the density of states): 3.8 min on 16 vCPUs (AMD EPYC).", "Together these used 5.3 vCPU-hours."]}}